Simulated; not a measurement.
{"series": "XPS lines: the O vacancy in a stack of amorphous HfO₂ on amorphous In₂O₃, by its depth at interface 1, amorphous In₂O₃ under amorphous HfO₂", "what_changes": "its depth. The atom with the hole differs too, as each member says", "about": "These values are gathered from the members' own records, and the series may have further members that aren't given here. A pair of members is compared in the methods that have both. The methods disagree on it if two put it in opposite orders, each by more than any stated margin, and it's otherwise too close to tell if one is within that margin. Signs are counted likewise. A percentage is null where the mean size is within the margin. Agreement between methods doesn't show that they're right.", "quantities": [{"quantity": "the change that the defect makes in an atom's Hf 4f binding energy, in eV, with the defect in charge +2", "methods_and_checks": ["XPS binding energies by ΔSCF in VASP 6.6.1, with plane waves to 420 eV and PAW potentials, in the screened hybrid HSE06, the meta-GGA r²SCAN and the GGA PBEsol, each self-consistent. A binding energy is the total energy with one core electron taken from one atom, less the ground state's, with the atoms held. The valence electrons relax about the hole. The hole is spherical and has no spin, and the other core electrons are frozen, so there are no multiplets, spin–orbit splittings, satellites or widths. The structures were relaxed beforehand in our DFT code's HSE06. The runs have the one k-point (¼, ¼, ¼). The electron leaves the cell, and the hole's periodic images are removed by this study's own solution of Komsa and Pasquarello's model, with the layers' calculated optical permittivities. That leaves a lone hole at its nearest interface, with the thick layer on each side going on for ever, and with any layer of under 8.5 Å between them as it is. No layer has free carriers. The defect has the lowest form that a search found near its site, from starts that were built by rule or proposed by learned potentials. It's named as it was built, and its bonds show what it became. Only a few of the added and near atoms have a hole. Most near ones were picked for a bond to an added atom or for the largest change of their potential in our DFT code, so they aren't typical. Each charge has the spin that a search for lower electronic states found in our DFT code, and keeps it with the hole. Of the charges that stayed at the defect, those given are up to three that HSE06 has lowest as the Fermi level crosses the upper half of the gap of amorphous In₂O₃, with the one at its top, and the neutral one of a bare O vacancy. None under −4 was tried, and those over +4 only for some impurities and added protons. The defect's own images are removed by that model too, with static permittivities, and its cell is lined up with the clean stack at the far atoms. Each binding energy is calculated as a difference from the same line in a gas. A shift uses no measured value. The valence edge of amorphous In₂O₃ is its bulk's, at the layer's middle in the clean stack, in each functional's own bands, and a crystal's includes spin–orbit coupling. Its distance from this cell's last filled level is our DFT code's, with r²SCAN's for PBEsol. A measurement from the Fermi level is higher by that level's height over the edge. Against measurements, this study's HSE06 values (r²SCAN's at metals) were off on average by 0.32 eV (28.4%) in 55 shifts of atoms at interfaces or defects (with the right sign in 50 of the 51 of 0.3 eV or more), 0.33 eV (12.1%) in 16 shifts between layers (with the right sign in 16 of the 16 of 0.3 eV or more) and 0.42 eV (42% of a typical shift of 1 eV) in 38 lines counted from another element's or from a metal's Fermi level. Our marks are 25% with nine right signs in ten for each of the first two groups, and 0.5 eV for the third. By those, the first misses. Without GeO₂'s values, whose miss led us to change Ge's PAW file, the first group was 0.29 eV (26.6%) off, and the first misses. 49 more measured values have no calculated one. A measured peak's assignment to a bonding is itself often inferred, and some were measured on another shell, as Ga's and Ge's 3d. As a test of the frozen core, HSE06's shifts between gas molecules were set against all-electron ΔSCF in PySCF: Hf 4f was, on average over 3 shifts, 0.29 eV (21%) too large. Each value is one atom's, in one small model, and atoms of one bonding differ by a few tenths of an eV in a glass. The core is frozen but for the hole."], "members": [{"member": "a vacancy of O (built at O91), 1.3 Å into the amorphous In₂O₃ from interface 1: Hf146, 2.4 Å from the defect's centre, with bonds to six O", "note": "With the defect in charge +2, 11 bonds beyond the defect's own atoms have formed or broken, so the changes include a rearrangement of the stack.", "HSE06": 0.09, "r²SCAN": 0.08, "PBEsol": 0.07}, {"member": "a vacancy of O (built at O113), at interface 1: Hf139, 2.4 Å from the defect's centre, with bonds to six O", "note": "With the defect in charge +2, 10 bonds beyond the defect's own atoms have formed or broken, so the changes include a rearrangement of the stack. "}]}, {"quantity": "the change that the defect makes in an atom's In 3d binding energy, in eV, with the defect in charge +2", "methods_and_checks": ["XPS binding energies by ΔSCF in VASP 6.6.1, with plane waves to 420 eV and PAW potentials, in the screened hybrid HSE06, the meta-GGA r²SCAN and the GGA PBEsol, each self-consistent. A binding energy is the total energy with one core electron taken from one atom, less the ground state's, with the atoms held. The valence electrons relax about the hole. The hole is spherical and has no spin, and the other core electrons are frozen, so there are no multiplets, spin–orbit splittings, satellites or widths. The structures were relaxed beforehand in our DFT code's HSE06. The runs have the one k-point (¼, ¼, ¼). The electron leaves the cell, and the hole's periodic images are removed by this study's own solution of Komsa and Pasquarello's model, with the layers' calculated optical permittivities. That leaves a lone hole at its nearest interface, with the thick layer on each side going on for ever, and with any layer of under 8.5 Å between them as it is. No layer has free carriers. The defect has the lowest form that a search found near its site, from starts that were built by rule or proposed by learned potentials. It's named as it was built, and its bonds show what it became. Only a few of the added and near atoms have a hole. Most near ones were picked for a bond to an added atom or for the largest change of their potential in our DFT code, so they aren't typical. Each charge has the spin that a search for lower electronic states found in our DFT code, and keeps it with the hole. Of the charges that stayed at the defect, those given are up to three that HSE06 has lowest as the Fermi level crosses the upper half of the gap of amorphous In₂O₃, with the one at its top, and the neutral one of a bare O vacancy. None under −4 was tried, and those over +4 only for some impurities and added protons. The defect's own images are removed by that model too, with static permittivities, and its cell is lined up with the clean stack at the far atoms. Each binding energy is calculated as a difference from the same line in a gas. A shift uses no measured value. The valence edge of amorphous In₂O₃ is its bulk's, at the layer's middle in the clean stack, in each functional's own bands, and a crystal's includes spin–orbit coupling. Its distance from this cell's last filled level is our DFT code's, with r²SCAN's for PBEsol. A measurement from the Fermi level is higher by that level's height over the edge. Against measurements, this study's HSE06 values (r²SCAN's at metals) were off on average by 0.32 eV (28.4%) in 55 shifts of atoms at interfaces or defects (with the right sign in 50 of the 51 of 0.3 eV or more), 0.33 eV (12.1%) in 16 shifts between layers (with the right sign in 16 of the 16 of 0.3 eV or more) and 0.42 eV (42% of a typical shift of 1 eV) in 38 lines counted from another element's or from a metal's Fermi level. Our marks are 25% with nine right signs in ten for each of the first two groups, and 0.5 eV for the third. By those, the first misses. Without GeO₂'s values, whose miss led us to change Ge's PAW file, the first group was 0.29 eV (26.6%) off, and the first misses. 49 more measured values have no calculated one. A measured peak's assignment to a bonding is itself often inferred, and some were measured on another shell, as Ga's and Ge's 3d. Of the shifts in the first two groups, In's 2 were 0.20 eV (41%) off, too small. As a test of the frozen core, HSE06's shifts between gas molecules were set against all-electron ΔSCF in PySCF: In 3d was, in one shift, within 0.01 eV (1%). Each value is one atom's, in one small model, and atoms of one bonding differ by a few tenths of an eV in a glass. The core is frozen but for the hole."], "members": [{"member": "a vacancy of O (built at O91), 1.3 Å into the amorphous In₂O₃ from interface 1: In1, 2.5 Å from the defect's centre, with bonds to five O", "note": "With the defect in charge +2, 11 bonds beyond the defect's own atoms have formed or broken, so the changes include a rearrangement of the stack.", "HSE06": 0.7}, {"member": "a vacancy of O (built at O113), at interface 1: In21, 2.6 Å from the defect's centre, with bonds to five O", "note": "With the defect in charge +2, 10 bonds beyond the defect's own atoms have formed or broken, so the changes include a rearrangement of the stack. "}]}, {"quantity": "the change that the defect makes in an atom's O 1s binding energy, in eV, with the defect in charge +2", "methods_and_checks": ["XPS binding energies by ΔSCF in VASP 6.6.1, with plane waves to 420 eV and PAW potentials, in the screened hybrid HSE06, the meta-GGA r²SCAN and the GGA PBEsol, each self-consistent. A binding energy is the total energy with one core electron taken from one atom, less the ground state's, with the atoms held. The valence electrons relax about the hole. The hole is spherical and has no spin, and the other core electrons are frozen, so there are no multiplets, spin–orbit splittings, satellites or widths. The structures were relaxed beforehand in our DFT code's HSE06. The runs have the one k-point (¼, ¼, ¼). The electron leaves the cell, and the hole's periodic images are removed by this study's own solution of Komsa and Pasquarello's model, with the layers' calculated optical permittivities. That leaves a lone hole at its nearest interface, with the thick layer on each side going on for ever, and with any layer of under 8.5 Å between them as it is. No layer has free carriers. The defect has the lowest form that a search found near its site, from starts that were built by rule or proposed by learned potentials. It's named as it was built, and its bonds show what it became. Only a few of the added and near atoms have a hole. Most near ones were picked for a bond to an added atom or for the largest change of their potential in our DFT code, so they aren't typical. Each charge has the spin that a search for lower electronic states found in our DFT code, and keeps it with the hole. Of the charges that stayed at the defect, those given are up to three that HSE06 has lowest as the Fermi level crosses the upper half of the gap of amorphous In₂O₃, with the one at its top, and the neutral one of a bare O vacancy. None under −4 was tried, and those over +4 only for some impurities and added protons. The defect's own images are removed by that model too, with static permittivities, and its cell is lined up with the clean stack at the far atoms. Each binding energy is calculated as a difference from the same line in a gas, and put on an absolute scale by the measured O 1s at 539.9 eV in H₂O (as given in Huang, J. Chem. Theory Comput., 20, 7990, 2024). A shift uses no measured value. The valence edge of amorphous In₂O₃ is its bulk's, at the layer's middle in the clean stack, in each functional's own bands, and a crystal's includes spin–orbit coupling. Its distance from this cell's last filled level is our DFT code's, with r²SCAN's for PBEsol. A measurement from the Fermi level is higher by that level's height over the edge. Against measurements, this study's HSE06 values (r²SCAN's at metals) were off on average by 0.32 eV (28.4%) in 55 shifts of atoms at interfaces or defects (with the right sign in 50 of the 51 of 0.3 eV or more), 0.33 eV (12.1%) in 16 shifts between layers (with the right sign in 16 of the 16 of 0.3 eV or more) and 0.42 eV (42% of a typical shift of 1 eV) in 38 lines counted from another element's or from a metal's Fermi level. Our marks are 25% with nine right signs in ten for each of the first two groups, and 0.5 eV for the third. By those, the first misses. Without GeO₂'s values, whose miss led us to change Ge's PAW file, the first group was 0.29 eV (26.6%) off, and the first misses. 49 more measured values have no calculated one. A measured peak's assignment to a bonding is itself often inferred, and some were measured on another shell, as Ga's and Ge's 3d. Of the shifts in the first two groups, O's 12 were 0.50 eV (32.1%) off. As a test of the frozen core, HSE06's shifts between gas molecules were set against all-electron ΔSCF in PySCF: O 1s was, on average over 15 shifts, 0.02 eV (1%) off. Each value is one atom's, in one small model, and atoms of one bonding differ by a few tenths of an eV in a glass. The core is frozen but for the hole."], "members": [{"member": "a vacancy of O (built at O91), 1.3 Å into the amorphous In₂O₃ from interface 1: O57, 2.1 Å from the defect's centre, with bonds to four In", "note": "With the defect in charge +2, 11 bonds beyond the defect's own atoms have formed or broken, so the changes include a rearrangement of the stack."}, {"member": "a vacancy of O (built at O91), 1.3 Å into the amorphous In₂O₃ from interface 1: O60, 2.3 Å from the defect's centre, with bonds to two Hf and two In", "note": "With the defect in charge +2, 11 bonds beyond the defect's own atoms have formed or broken, so the changes include a rearrangement of the stack."}, {"member": "a vacancy of O (built at O113), at interface 1: O243, 1.9 Å from the defect's centre, with bonds to three Hf", "note": "With the defect in charge +2, 10 bonds beyond the defect's own atoms have formed or broken, so the changes include a rearrangement of the stack. ", "PBEsol": 0.8}, {"member": "a vacancy of O (built at O113), at interface 1: O250, 2.3 Å from the defect's centre, with bonds to three Hf and one In", "note": "With the defect in charge +2, 10 bonds beyond the defect's own atoms have formed or broken, so the changes include a rearrangement of the stack. "}]}]}